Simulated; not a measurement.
{"formula": "TlV3O6(SeO3)2", "space_group": "P6_3", "property": "orbital make-up of the electronic states", "method": {"name": "r²SCAN+rVV10, with Löwdin's projections of the states", "program": "our DFT code", "known_error": "In our tests on 61 crystals, our DFT code and VASP agreed within 0.05 eV on a centre and 1 point on a share nine times in ten, but another choice of orbitals often changes a share by 10 to 60% of itself, and typically moves a centre by 0.1 eV, or by 0.3 for an early metal's d and 0.7 for a metal's p."}, "notes": ["Our DFT code projects the states on free atoms' orbitals, made orthogonal by Löwdin's method, and our own script averages over energy, so counts and shares are approximate.", "A shell's centre is the mean energy of the middle 80% of its filled states, over all its element's atoms, and its marks are the means around their 10% and 90% points. Its count includes its share of the bonds, so a formally empty shell has one too.", "What a shell has below the lowest energy that is counted, as in the 2s bands of N, O and F, is left out, so its count can be short.", "Energies are from the valence-band top, and states are counted down to −12 eV, or −17 for Tl 6s. A shell may have gaps between its marks, so its centre is a mean and needn't be a level. Weight in a distant band can pull a mark far out, and the centre too.", "The shares of the highest filled and the lowest empty state are means over any states that are degenerate with them. Those within 0.3 eV can differ, since a flatter band nearby can outweigh that state.", "The rest of the states lies in shells that aren't named, such as most elements' outer s, or in no orbital, as between the atoms. Most metals' empty p shells aren't projected on, so their neighbours' counts and shares take in part of that weight.", "These states are calculated without spin–orbit coupling, which would split Se 4p and Tl 6p.", "The remaining notes are on the crystal's structure and ground state.", "In our tests on thirteen oxides of pentavalent V, the gap in r²SCAN was from 13% narrower than the measured one to 30% wider, and more often wider."], "structure": {"cell": {"a": 7.06, "c": 11.287}, "sites": [["Tl", "2b", "1/3", "2/3", 0.016], ["V", "6c", 0.1233, 0.3343, 0.3615], ["Se", "2a", 0, 0, 0.1363], ["Se", "2b", "1/3", "2/3", 0.5922], ["O", "6c", 0.0797, 0.5396, 0.3354], ["O", "6c", 0.1179, 0.8656, 0.2027], ["O", "6c", 0.1239, 0.8707, 0.8953], ["O", "6c", 0.1983, 0.7828, 0.5268]], "relaxed_in": "r²SCAN+rVV10", "starting_structure": "a calculated one from the Materials Project"}, "values": {"filled_shells": {"Tl 6s": {"electrons_per_atom": 1.9, "centre_eV": -2.31, "lower_mark_eV": -4.6, "upper_mark_eV": -0.7}, "Tl 6p": {"electrons_per_atom": 0.4, "centre_eV": -2.96, "lower_mark_eV": -5.0, "upper_mark_eV": -1.0}, "V 3d": {"electrons_per_atom": 2.9, "centre_eV": -3.25, "lower_mark_eV": -5.3, "upper_mark_eV": -1.3}, "Se 4p": {"electrons_per_atom": 2.0, "centre_eV": -4.8, "lower_mark_eV": -6.3, "upper_mark_eV": -1.5}, "O 2p": {"electrons_per_atom": 4.8, "centre_eV": -2.56, "lower_mark_eV": -5.6, "upper_mark_eV": -0.6}}, "shares_within_0.3_eV_of_the_valence_band_top_percent": {"O 2p": 94, "Tl 6s": 3, "V 3d": 1, "the rest": 1}, "shares_within_0.3_eV_of_the_conduction_band_bottom_percent": {"V 3d": 71, "O 2p": 22, "Se 4p": 2, "Tl 6p": 1, "the rest": 3}, "shares_of_the_highest_filled_state_percent": {"O 2p": 94, "Tl 6s": 4, "V 3d": 1, "the rest": 1}, "shares_of_the_lowest_empty_state_percent": {"V 3d": 75, "O 2p": 20, "Se 4p": 2, "Tl 6p": 1, "the rest": 3}}, "ground_state": {"method": "r²SCAN+rVV10", "program": "our DFT code", "energy_above_hull_meV_per_atom": 0, "magnetic_order": "none"}, "run_times": {"this_property": ["Our DFT code, r²SCAN+rVV10 single point with density of states (36 atoms, 48 k-points, 405-point k-mesh for the density of states): 72 s on 16 vCPUs (AMD EPYC)."]}}